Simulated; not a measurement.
{"formula": "Rb2KCoF6", "space_group": "C2/m", "property": "phonon spectrum", "method": {"name": "harmonic phonons by finite displacements in r²SCAN+U", "program": "Our DFT code for the forces and phonopy 4.13 for the interpolation, with our own scripts for the force constants and sums", "known_error": "In our tests of r²SCAN, 11 of 136 crystals with a measured structure had an imaginary mode, and in 7 crystals whose lowest mode was at 20i to 73i cm⁻¹, VASP's lay within 9 cm⁻¹ of it."}, "notes": ["The force constants are from frozen waves at 6 distinct wavevectors, on a superlattice that is at least 12 Å across.", "The LO–TO splitting is from Born charges and ε∞ found by perturbation theory in our DFT code with PBEsol+U, on the crystal as relaxed in PBEsol+U, with a U of 3.32 eV on Co, so the longitudinal modes and the highest frequency are less sure than the rest.", "The optical frequencies at Γ are without the shift of the longitudinal modes.", "The zone's boundary is listed only where a wave doubles the cell.", "The dispersion's lines are in the reciprocal axes of the conventional cell, and run from Γ up to the wave that doubles the primitive cell. A point with * is interpolated, which is least sure for the lowest branches, and can make a real mode imaginary. At ζ = 0 the longitudinal modes have their shift for that direction.", "A negative frequency is an imaginary one.", "Wavevectors q are in the reciprocal axes of the conventional cell.", "The remaining notes are on the crystal's structure and ground state.", "In our tests on five chlorides and bromides, the gap in r²SCAN with a U was up to 1.5 eV too narrow. We have tested no fluoride, whose gap may be several eV too narrow.", "r²SCAN+U can choose the wrong magnetic order, or give one to a crystal that really has none.", "With a U, an order of the d orbitals can distort a crystal far more than it really does."], "caution": "Some of these results are doubtful; see the notes after them.", "values": {"has_imaginary_modes": true, "most_imaginary_frequency_cm-1": -21, "most_imaginary_at": "q = (0, 0, 1/2)", "highest_frequency_cm-1": 549, "optical_frequencies_at_gamma_cm-1": [-11, 32, 65, 71, 72, 76, 80, 81, 88, 143, 153, 156, 179, 181, 184, 206, 226, 235, 251, 275, 277, 283, 391, 456, 474, 490, 530], "highest_longitudinal_frequency_at_gamma_cm-1": 549, "frequencies_at_zone_boundary_cm-1": {"q = (0, 0, 1/2)": [-21, 18, 41, 51, 52, 53, 63, 69, 92, 95, 104, 126, 146, 159, 168, 170, 174, 182, 225, 229, 238, 256, 268, 273, 292, 396, 460, 487, 528, 530], "q = (1, 0, 0)": [-19, 44, 51, 53, 57, 68, 69, 72, 74, 76, 99, 107, 148, 152, 165, 179, 181, 182, 186, 215, 224, 267, 279, 283, 309, 427, 468, 479, 491, 528], "q = (1/2, 1/2, 0)": [-15, 37, 53, 58, 60, 62, 67, 68, 92, 92, 103, 121, 156, 158, 165, 169, 170, 178, 216, 232, 242, 260, 270, 274, 289, 395, 462, 470, 530, 541], "q = (1, 0, 1/2)": [4, 33, 35, 55, 62, 65, 67, 69, 90, 100, 102, 125, 146, 156, 167, 168, 169, 183, 200, 228, 244, 262, 267, 275, 293, 396, 456, 489, 531, 531], "q = (1/2, 1/2, 1/2)": [19, 47, 50, 51, 55, 59, 63, 74, 75, 79, 97, 99, 151, 156, 161, 178, 185, 186, 215, 240, 248, 281, 288, 304, 311, 408, 458, 477, 502, 527]}, "dispersion_cm-1": {"(ζ, 0, 0)": {"ζ = 0": [-11, 0, 0, 0, 32, 65, 71, 72, 76, 81, 88, 107, 143, 156, 157, 179, 184, 206, 206, 226, 235, 251, 275, 277, 290, 391, 473, 490, 517, 530], "ζ = 1/2*": [-12, 28, 34, 47, 57, 62, 66, 76, 76, 79, 86, 128, 146, 160, 160, 174, 180, 184, 194, 222, 229, 259, 277, 279, 294, 403, 474, 490, 503, 530], "ζ = 1": [-19, 44, 51, 53, 57, 68, 69, 72, 74, 76, 99, 107, 148, 152, 165, 179, 181, 182, 186, 215, 224, 267, 279, 283, 309, 427, 468, 479, 491, 528]}, "(0, ζ, 0)": {"ζ = 0": [-11, 0, 0, 0, 32, 65, 71, 72, 80, 81, 88, 105, 144, 153, 161, 181, 184, 206, 206, 226, 235, 251, 277, 282, 283, 391, 456, 474, 530, 549], "ζ = 1/2*": [14, 40, 42, 46, 59, 69, 73, 74, 80, 87, 103, 118, 152, 155, 168, 170, 178, 183, 221, 225, 240, 250, 271, 285, 294, 399, 460, 470, 529, 538], "ζ = 1": [-19, 44, 51, 53, 57, 68, 69, 72, 74, 76, 99, 107, 148, 152, 165, 179, 181, 182, 186, 215, 224, 267, 279, 283, 309, 427, 468, 479, 491, 528]}, "(0, 0, ζ)": {"ζ = 0": [-11, 0, 0, 0, 32, 65, 71, 72, 76, 81, 81, 109, 143, 153, 156, 179, 183, 206, 214, 226, 235, 251, 275, 279, 290, 391, 463, 490, 527, 530], "ζ = 1/4*": [-10, 28, 28, 41, 43, 62, 66, 72, 80, 83, 88, 117, 144, 158, 160, 175, 179, 201, 215, 230, 235, 252, 273, 276, 291, 393, 462, 489, 527, 531], "ζ = 1/2": [-21, 18, 41, 51, 52, 53, 63, 69, 92, 95, 104, 126, 146, 159, 168, 170, 174, 182, 225, 229, 238, 256, 268, 273, 292, 396, 460, 487, 528, 530]}}, "density_of_states": {"bin_width_cm-1": 40, "percent_of_modes": [7, 21, 11, 7, 14, 8, 9, 7, 0, 2, 1, 5, 4, 5], "percent_imaginary": 0.6}, "mean_frequency_cm-1": null, "zero_point_energy_meV_per_atom": null, "vibrational_entropy_J_per_K_mol_atoms": null, "isochoric_heat_capacity_J_per_K_mol_atoms": null}, "structure": {"cell": {"a": 10.757, "b": 6.196, "c": 6.255, "beta": 124.67}, "sites": [["Rb", "4i", 0.2477, 0, 0.7454], ["K", "2a", 0, 0, 0], ["Co", "2d", 0, 0.5, 0.5], ["F", "4i", 0.2831, 0, 0.2382], ["F", "8j", 0.0243, 0.2792, 0.3137]], "relaxed_in": "r²SCAN+U (U = 2.3 eV on Co)", "starting_structure": "a calculated one from the Materials Project"}, "ground_state": {"method": "r²SCAN+U", "program": "our DFT code", "energy_above_hull_meV_per_atom": 0, "magnetic_order": "antiferromagnetic"}, "notes_on_the_results": {"notes": ["There are imaginary modes at 4 of the 6 wavevectors that were calculated. The lowest calculated mode is 21i cm⁻¹ at q = (0, 0, 1/2). It has 56% of its kinetic energy on F and 40% on Rb. F moves furthest. So the crystal would probably distort at 0 K, unless zero-point motion prevents it. Heat can make such a structure stable, which harmonic phonons can't show.", "The sums over the modes don't count as values, since they need every mode to be real. With every imaginary mode, which is 0.6% of all, taken as a real one of the same size, the sums over the zone give a mean frequency of 199 cm⁻¹, a zero-point energy of 37.1 meV per atom, and at 298 K an entropy of 35.6 and a heat capacity of 22.4 J/(K·mol of atoms). The lowest gap in the spectrum runs from 129 to 139 cm⁻¹.", "The forces are those of its calculated antiferromagnetic order at 0 K.", "Its d or f orbitals are ordered, and how its modes split depends on which of their states the search found.", "The remaining notes are on the crystal's structure and ground state.", "The crystal's relaxation began in space group Fm-3m with 10 atoms in the primitive cell, and didn't keep that symmetry.", "Against the structure on which the magnetic orders were first compared, the lowest one's relaxation strains the crystal by up to 1.1% and shifts atoms by up to 0.28 Å."]}, "run_times": {"this_property": ["Our DFT code, r²SCAN+U single point, 85 runs (spin-polarised): from 13 s (20 atoms, 64 k-points) to 81 s (40 atoms, 32 k-points) on 16 vCPUs, summing to 62 min.", "Our DFT code, PBEsol+U single point, 4 runs (20 atoms, spin-polarised): from 12 s (18 k-points, light settings) to 17 s (30 k-points) on 4 vCPUs (AMD EPYC), summing to 58 s.", "Our DFT code, PBEsol+U single point (20 atoms, 108 k-points, spin-polarised): 15 s on 16 vCPUs (AMD EPYC).", "Our DFT code, PBEsol+U search for the lowest filling of the orbitals, 2 runs (20 atoms, 15 k-points, spin-polarised, light settings): 17 to 74 s each on 4 vCPUs (AMD EPYC).", "Our DFT code, PBEsol+U relaxation (20 atoms, 30 k-points, spin-polarised, 7 steps): 17 s on 16 vCPUs (AMD EPYC).", "Our DFT code, PBEsol+U single point with band energies, 2 runs (20 atoms, 108 k-points, spin-polarised): 24 s (bands at 57 k-points) and 30 s (bands at 79 k-points) on 16 vCPUs (AMD EPYC).", "Our DFT code, PBEsol+U DFPT permittivity and Born charges with their ground state (20 atoms, 64 k-points, further k-points of its own for the field's response, spin-polarised): 2.8 min on 16 vCPUs (AMD EPYC).", "phonopy, phonon spectrum and thermal properties from given force constants (10 atoms): 5 s on 4 vCPUs (AMD EPYC).", "phonopy, phonon density of states from given force constants (10 atoms): 3 s on 4 vCPUs (AMD EPYC).", "phonopy, phonon dispersion from given force constants (10 atoms): 1 s on 4 vCPUs (AMD EPYC).", "Together these used 18 vCPU-hours."]}}